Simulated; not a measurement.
{"formula": "C28H28CdCl2N8", "space_group": "P-1", "property": "effective masses", "method": {"name": "r²SCAN+rVV10 without spin–orbit coupling or phonons, as the bare bands' conductivity masses, averaged over each edge's carriers at 300 K", "program": "The DFT code and BoltzTraP2 26.3.1"}, "notes": ["A carrier's mass is the harmonic mean over directions.", "The distance to the next band is the least at one k-point, among the states within 0.1 eV of the edge.", "A density-of-states mass gives the effective density of states at 300 K, and can lie under the conductivity mass where a band isn't parabolic.", "Values are capped at 50 mₑ. A heavier mass is only rough, and the interpolation's noise can make it far too light.", "Coordinates of k are in the reciprocal axes of the conventional cell.", "The remaining notes are on the crystal's structure and ground state.", "The gap in r²SCAN+rVV10 is typically 20 to 30% too narrow, by our tests."], "caution": "Some of these results are doubtful; see the notes after them.", "structure": {"cell": {"a": 7.772, "b": 8.842, "c": 11.107, "alpha": 110.57, "beta": 91.05, "gamma": 108.95}, "sites": [["Cd", "1a", 0, 0, 0], ["C", "2i", 0.01, 0.2075, 0.3149], ["C", "2i", 0.0433, 0.3039, 0.8645], ["C", "2i", 0.0568, 0.6064, 0.1618], ["C", "2i", 0.0773, 0.708, 0.5937], ["C", "2i", 0.2231, 0.7877, 0.7898], ["C", "2i", 0.2338, 0.8125, 0.1052], ["C", "2i", 0.3019, 0.0668, 0.5174], ["C", "2i", 0.3591, 0.6266, 0.6073], ["C", "2i", 0.369, 0.14, 0.6499], ["C", "2i", 0.3919, 0.6319, 0.3838], ["C", "2i", 0.3928, 0.635, 0.1591], ["C", "2i", 0.3914, 0.1415, 0.4342], ["C", "2i", 0.4563, 0.7058, 0.5165], ["C", "2i", 0.4757, 0.71, 0.3002], ["N", "2i", 0.0686, 0.8248, 0.1003], ["N", "2i", 0.0818, 0.8412, 0.8068], ["N", "2i", 0.2243, 0.7048, 0.6621], ["N", "2i", 0.2324, 0.6818, 0.1413], ["H", "2i", 0.0189, 0.4938, 0.1868], ["H", "2i", 0.0519, 0.6538, 0.489], ["H", "2i", 0.1313, 0.1783, 0.3284], ["H", "2i", 0.1879, 0.3256, 0.8631], ["H", "2i", 0.1812, 0.9501, 0.4787], ["H", "2i", 0.2752, 0.5112, 0.3444], ["H", "2i", 0.2879, 0.4876, 0.5564], ["H", "2i", 0.3011, 0.0799, 0.7147], ["H", "2i", 0.3282, 0.8058, 0.8639], ["H", "2i", 0.3561, 0.8953, 0.0846], ["H", "2i", 0.3438, 0.0816, 0.3302], ["H", "2i", 0.3482, 0.4941, 0.1209], ["H", "2i", 0.4552, 0.648, 0.6897], ["H", "2i", 0.4906, 0.6837, 0.1003], ["Cl", "2i", 0.3513, 0.1978, 0.0726]], "relaxed_in": "r²SCAN+rVV10", "starting_structure": "a measured one from the Crystallography Open Database"}, "values": {"electron_mass_mₑ": 3.6, "electron_masses_by_direction_mₑ": {"at 2° from b": 1.9, "at 13° from the normal to the bc plane": 4.5, "at 5° from the normal to the ab plane": 13}, "electron_density_of_states_mass_mₑ": 3.6, "effective_density_of_conduction_states_at_300_K_per_cm3": 1.7e+20, "conduction_bottom_at": "zone-boundary point k = (0, 0.5, −0.5)", "distance_to_the_next_conduction_band_eV": 0.0, "hole_mass_mₑ": 31, "hole_masses_by_direction_mₑ": {"at 17° from [110]": 18, "at 8° from c": 32, "at 6° from [1−10]": "over 50"}, "hole_density_of_states_mass_mₑ": 12, "effective_density_of_valence_states_at_300_K_per_cm3": 1.1e+21, "valence_top_at": "zone-boundary point k = (0, 0.5, 0)", "distance_to_the_next_valence_band_eV": 0.11}, "ground_state": {"method": "r²SCAN+rVV10", "program": "dft", "energy_above_hull_meV_per_atom": 188, "magnetic_order": "none"}, "notes_on_the_results": {"notes": ["Holes, whose edge lies at the zone-boundary point k = (0, 0.5, 0): 17.7 mₑ at 17° from [110], 31.5 at 8° from c and 120 at 6° from [1−10], with a harmonic mean of 31.0. Their density-of-states mass, with all bands and valleys, is 12.1 mₑ. At the edge's own wavevector, the next band lies 0.15 eV lower. Among the states within 0.1 eV of the edge, that vertical distance falls to about 0.11 eV."], "on_the_method": {"known_error": "We have no test on bands as narrow as its electrons' and holes', whose masses depend strongly on the functional, and whose real carriers often hop as small polarons."}}, "run_times": {"this_property": ["r²SCAN+rVV10 single point with band energies, 5 runs (67 atoms, 18 k-points): from 22 s (bands at 46 k-points) to 94 s (bands at 320 k-points) on 16 vCPUs (AMD EPYC), summing to 4.9 min.", "BoltzTraP2, band interpolation and Boltzmann transport (67 atoms, 11 bands, 377 irreducible k-points): 4 s on 4 vCPUs (Intel Xeon).", "Together these used 79 vCPU-minutes."]}}